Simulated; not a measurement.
{"formula": "Sr4Mn3O10", "space_group": "Cmce", "property": "electric field gradients and quadrupole couplings", "method": {"name": "r²SCAN+U (U = 1.7 eV on Mn)", "program": "dft", "known_error": "In our tests on 74 crystals, none a known magnet or with a U, 83 quadrupole couplings lay typically 10% from the measured ones, but small ones can be far off, and in four salts with nearly degenerate d orbitals Fe's Mössbauer splittings were mostly 1.6 to 3 times too large."}, "notes": ["The gradients are for atoms at rest. Vzz is the tensor's principal value of largest size. A coupling is the size of eQVzz/h, for the isotope's tabulated quadrupole moment Q (Stone, IAEA, INDC(NDS)-0833, 2021). A site's number counts its element's sites in the structure's order.", "The gradients are those of the magnetic state, whose order, uneven filling of the orbitals or slight distortion can give a site a gradient or an asymmetry that the structure's symmetry forbids. Where it makes a site's atoms differ, the largest is given. An NQR line leaves out the hyperfine field of that order, which would split it.", "The remaining notes are on the crystal's structure and ground state.", "In our tests on oxides, the gap in r²SCAN with a U missed measured ones by 0.5 eV on average, and was about as often too wide as too narrow.", "r²SCAN+U can choose the wrong magnetic order, or give one to a crystal that really has none."], "caution": "Some of these results are doubtful; see the notes after them.", "structure": {"cell": {"a": 5.477, "b": 12.416, "c": 12.588}, "sites": [["Sr", "8f", 0, 0.0319, 0.358], ["Sr", "8f", 0, 0.2389, 0.1144], ["Mn", "4a", 0, 0, 0], ["Mn", "8f", 0, 0.1297, 0.8477], ["O", "8e", 0.25, 0.3825, 0.25], ["O", "8f", 0, 0.0364, 0.1461], ["O", "8f", 0, 0.2258, 0.3457], ["O", "16g", 0.2285, 0.1087, 0.9634]], "relaxed_in": "r²SCAN+U (U = 1.7 eV on Mn)", "starting_structure": "a measured one from the Crystallography Open Database"}, "values": {"sites": {"Sr1": {"Vzz_1e21_V_per_m2": -5.27, "asymmetry": 0.66, "isotope": "87Sr", "quadrupole_coupling_size_MHz": 38.9, "highest_NQR_line_MHz": 6.24}, "Sr2": {"Vzz_1e21_V_per_m2": 4.02, "asymmetry": 0.74, "isotope": "87Sr", "quadrupole_coupling_size_MHz": 29.7, "highest_NQR_line_MHz": 4.71}, "Mn1": {"Vzz_1e21_V_per_m2": 1.48, "asymmetry": 0.91, "Vzz_axis": "along a", "isotope": "55Mn", "quadrupole_coupling_size_MHz": 11.8, "highest_NQR_line_MHz": 3.18}, "Mn2": {"Vzz_1e21_V_per_m2": -1.21, "asymmetry": 0.34, "Vzz_axis": "at 15° to its shortest bond (to O)", "isotope": "55Mn", "quadrupole_coupling_size_MHz": 9.67, "highest_NQR_line_MHz": 2.84}, "O1": {"Vzz_1e21_V_per_m2": 9.62, "asymmetry": 0.18, "isotope": "17O", "quadrupole_coupling_size_MHz": 5.95, "highest_NQR_line_MHz": 1.78}, "O2": {"Vzz_1e21_V_per_m2": -5.58, "asymmetry": 0.77, "isotope": "17O", "quadrupole_coupling_size_MHz": 3.45, "highest_NQR_line_MHz": 0.949}, "O3": {"Vzz_1e21_V_per_m2": 7.5, "asymmetry": 0.13, "isotope": "17O", "quadrupole_coupling_size_MHz": 4.64, "highest_NQR_line_MHz": 1.39}, "O4": {"Vzz_1e21_V_per_m2": -7.18, "asymmetry": 0.14, "isotope": "17O", "quadrupole_coupling_size_MHz": 4.45, "highest_NQR_line_MHz": 1.33}}}, "ground_state": {"method": "r²SCAN+U", "program": "dft", "energy_above_hull_meV_per_atom": 4, "magnetic_order": "antiferromagnetic"}, "notes_on_the_results": {"notes": ["By Löwdin's projections, Mn1's d orbitals hold 5.05 electrons, and dxy + dx²−y² − (dxz + dyz)/2 − dz² is 0.00, with z along the axis of Vzz; Mn2's d orbitals hold 5.04 electrons, and dxy + dx²−y² − (dxz + dyz)/2 − dz² is −0.06, with z along the axis of Vzz. These counts move charge from anions to cations, so they compare only between sites with like neighbours, and to about 0.03 electron. A positive imbalance makes Vzz more positive, but uneven p orbitals, which aren't counted, often outweigh it.", "Where the asymmetry is near 1, Vzz's sign and axis say little.", "The remaining notes are on the crystal's structure and ground state.", "In rougher runs, whose k-points may differ, another magnetic order has nearly the lowest one's energy, and a gap in r²SCAN+U that is about 0.5 eV narrower."]}, "run_times": {"this_property": ["r²SCAN+U single point with electric field gradients (34 atoms, 120 k-points, spin-polarised): 36 s on 16 vCPUs (AMD EPYC).", "r²SCAN+U single point (34 atoms, 120 k-points, spin-polarised): 71 s on 16 vCPUs (AMD EPYC).", "Together these used 29 vCPU-minutes."]}}